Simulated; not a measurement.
{"material": "amorphous Si₄₇Y₂₁Al₂₀Ge₁₂ oxide", "family": "silicate glasses and oxynitrides", "design": {"base": "Si", "second": "Al", "second_percent": 20, "third": "Ge", "third_percent": 12, "fourth": "Y", "fourth_percent": 21, "nitrogen": 0}, "nominal_atomic_percent": {"Al": 7.16, "Ge": 4.29, "O": 64.22, "Si": 16.82, "Y": 7.51}, "method": "The learned potential PET-MAD-S 1.6 cooled 6 melts of about 100 atoms (starting temperature 3600 to 4100 K) at 79 to 91 K/ps, with its pressure corrected to DFT's, to 45% of their starting temperature, and then to 300 K in a few ps. r²SCAN+rVV10 then relaxed each glass's atoms and volume at 0 K. Springs kept the hot anions from pairing. So fast a quench leaves more disorder than a real glass has, and the composition may really crystallise or unmix. VASP then calculated the cells in r²SCAN+rVV10 at one k-point, without spin. A cell counts as relaxed if no force is over 0.15 eV/Å. A learned potential proposes how the ions follow a strain or a field, and directions in which it slides are pinned. That can leave one cell's modulus a fifth too high. The moduli are Voigt's averages, an upper bound. Neighbours are counted within 1.32 times the cation's usual distance to its three nearest anions, and their means are over the cations. The mean bond length averages each kind of bond's median. The formation energy is from the elements' crystals and molecules, whose runs had their own cutoff and k-meshes, with no correction. The electrons' responses are plain r²SCAN's. The spectrum is of independent electrons on a finer mesh, with the empty bands raised by HSE06's shift. Tauc's line is fitted where α is 30,000 to 200,000 per cm, and no gap is given where it ends well below the cells' lowest transitions. The index is at 633 nm, from ε∞ in a finite field, with that spectrum's dispersion.", "check_against_measurements": {"summary": "Against measurements on dense films and bulk glasses of oxides and oxynitrides, this method's mean error, and its root-mean-square error in a change, were: density 1% low and 5% (45 cases); Young's modulus 18% low and 21% (29 cases); index 1% high and 3% (34 cases); dielectric constant κ 3% low and 37% (76 cases); Tauc gap 13% low and 23% (31 cases, and 1 with no value). Over amorphous materials of all sorts, they were 1% high and 2% for 50 bond lengths, and 1% high and 13% for 53 coordination numbers. No formation energy or thermal conductivity was compared.", "properties": {"density": {"bar": "met", "least_change_taken_as_resolved": "12%"}, "Young's modulus": {"bar": "missed, with an error in a change of 21% (23% among films), against a bar of 11% and 64% for predicting no change", "least_change_taken_as_resolved": "26%"}, "refractive index": {"bar": "missed, with an error in a change of 4.1% among films, against a bar of 3.5% and 19% for predicting no change", "least_change_taken_as_resolved": "7%"}, "dielectric constant κ": {"bar": "missed, with an error in a change of 37% (45% among films), against a bar of 15% and 90% for predicting no change", "least_change_taken_as_resolved": "45%"}, "Tauc gap": {"bar": "missed, with an error in a change of 23%, against a bar of 9% and 39% for predicting no change", "least_change_taken_as_resolved": "26%"}, "mean bond length": {"bar": "missed, with an error in a change of 2.7% among films, against a bar of 2% and 22% for predicting no change", "least_change_taken_as_resolved": "4%"}, "mean coordination number": {"bar": "missed, with an error in a change of 13% (15% among films), against a bar of 10% and 69% for predicting no change", "least_change_taken_as_resolved": "17%"}}}, "density_g_per_cm3": {"mean": 3.356, "standard_error": 0.044, "cells": 6}, "youngs_modulus_gpa": {"mean": 79.482, "standard_error": 3.95, "cells": 6}, "refractive_index": {"mean": 1.66, "standard_error": 0.011, "cells": 4}, "static_dielectric_constant": {"mean": 7.709, "standard_error": 0.17, "cells": 4}, "tauc_gap_ev": {"mean": 5.8, "standard_error": 0.147, "cells": 4}, "mean_coordination": {"mean": 4.633, "standard_error": 0.046, "cells": 6}, "mean_bond_length_angstrom": {"mean": 1.876, "standard_error": 0.008, "cells": 6}, "formation_energy_ev_per_atom": {"mean": -3.022, "standard_error": 0.014, "cells": 6}, "reuss_lower_bound_on_youngs_modulus_gpa": 70.562, "neighbours": {"Al": {"O": {"number": 4.349, "median_distance_angstrom": 1.781}}, "Ge": {"O": {"number": 4.308, "median_distance_angstrom": 1.771}}, "O": {"Al": {"number": 0.484, "median_distance_angstrom": 1.781}, "Ge": {"number": 0.29, "median_distance_angstrom": 1.771}, "Si": {"number": 1.049, "median_distance_angstrom": 1.626}, "Y": {"number": 0.756, "median_distance_angstrom": 2.323}}, "Si": {"O": {"number": 4.01, "median_distance_angstrom": 1.626}}, "Y": {"O": {"number": 6.489, "median_distance_angstrom": 2.323}}}, "spectrum": {"note": "Near and below the gap it includes the defect states that so fast a quench leaves.", "photon_energy_ev": [4.8, 5.3, 5.8, 6.3, 6.8, 7.3, 7.8, 8.3, 8.8], "epsilon_2": [0.002, 0.014, 0.046, 0.118, 0.291, 0.515, 0.853, 1.256, 1.588]}, "notes_on_the_results": {"remarks": ["HSE06's highest filled and lowest empty levels at Γ, which may be a defect's, lie 5.12, 4.80, 4.83, 5.22 eV apart in the cells. It puts the six levels on each side of the gap 1.21 eV further apart, on average, than r²SCAN does.", "Tauc's line is fitted to the cells' mean r²SCAN spectrum of independent electrons, raised by that much, where α is 30,000 to 200,000 cm⁻¹. α first reaches 10,000 cm⁻¹ at 5.90 eV and 100,000 cm⁻¹ at 7.35 eV.", "The cells' own indices are 1.631, 1.677, 1.657, 1.676, and those cells' mean density is 3.365 g/cm³."]}, "run_times": ["melt and quench on the learned potential PET-MAD-S 1.6 (with VASP's single points, to correct its pressure), 6 runs (98 to 103 atoms): 3,943 to 10,395 s each on 4 vCPUs (AMD EPYC, Intel Xeon).", "r²SCAN+rVV10 relaxation in VASP, 6 runs (98 to 103 atoms): 509 to 1,114 s each on 16 vCPUs (AMD EPYC, Intel Xeon).", "r²SCAN response to a field in VASP, 4 runs (98 to 103 atoms): 2,013 to 3,446 s each on 16 vCPUs (AMD EPYC).", "r²SCAN+rVV10 force constants in VASP, 4 runs (98 to 103 atoms): 958 to 1,569 s each on 16 vCPUs (AMD EPYC, Intel Xeon).", "r²SCAN+rVV10 elastic constants in VASP, 6 runs (98 to 103 atoms): 1,309 to 3,438 s each on 16 vCPUs (AMD EPYC, Intel Xeon).", "HSE06 levels in VASP, 4 runs (98 to 103 atoms): 215 to 365 s each on 16 vCPUs (AMD EPYC).", "r²SCAN optical spectrum in VASP, 4 runs (98 to 103 atoms): 585 to 1,082 s each on 16 vCPUs (AMD EPYC, Intel Xeon)."]}